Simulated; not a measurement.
{"material": "amorphous SiO₂/largely crystalline HfO₂ with an oxide layer of 75% Sn and 25% Ce", "family": "dipole layers between amorphous silica and largely crystalline hafnia", "design": {"dopant": "Sn", "codopant": "Ce", "share": 25}, "added_cations_1e14_per_cm2": {"Ce": 1.81, "Sn": 5.44}, "method": "Learned potentials made this structure. NEP89 quenched the two films, and PET-MAD relaxed them, and then, with every mass set to 25 u, melted the middle of the stack at 5000 K, held it at 3200 K for 4.5 ps, cooled it to 1400 K in 9 ps and then to 100 K, and relaxed it. r²SCAN at 500 eV (PAW, Γ point, dipole correction) then relaxed it for up to 12 steps, towards 0.12 eV/Å. Atoms tagged 0 stayed where the potentials put them, and those tagged 2 moved as one body. The undoped stacks' and crystalline oxides' values were calculated beforehand in the DFT code, with the same PAW files. A threshold shift is the vacuum step of a blank, which is the same stack with a layer of HfO₂, less this stack's.", "check_against_measurements": "This method missed its check: for six elements, differences between mean shifts were 0.32 V off, where 0.25 was allowed and predicting no change gives 0.44. That supports a large change's direction, and not its size. The other quantities are unchecked. No measured shift was compared for Ce. No measured shift was compared for Sn.", "limits": "There is no silicon channel, gate metal or fixed charge, and the layer was put at the interface by hand. The potentials have no explicit long-range electrostatics. PET-MAD's energies favour large dipoles more than r²SCAN's do, so it probably exaggerates differences between layers. The slab's free faces can set its gap. The melt's height is fixed by an assumed volume for each oxide, which the added thickness mostly repeats.", "note": "This is one small glass. Its step scatters from glass to glass by 0.6 to 1.2 V, depending on the layer, so only the mean of many is a prediction. A state's shares are as the DFT code divides it among the atoms, and another division would give other shares.", "zero_of_the_shifts": "The blank only adds HfO₂ to HfO₂, which should shift nothing, yet its vacuum step lies 0.26 ± 0.05 V from that of the stack with no layer, for an unknown cause. So the zero of these shifts is unsure by about that much, and those from the blank were mostly more negative than the measured ones. This layer's mean shift is negative from the blank and positive from the stack with no layer, so the calculation doesn't show which way it moves a threshold.", "threshold_shift_of_all_cells_V": {"mean": -0.17, "standard_error": 0.061, "cells": 120, "mean_from_the_stack_with_no_layer": 0.108}, "r2SCAN": {"vacuum_step_hafnia_less_silica_eV": -1.273, "slab_gap_eV": 1.378, "highest_filled_state_shares": {"O": 0.95, "Si": 0.0, "Hf": 0.04, "Sn": 0.0, "Ce": 0.0}, "lowest_empty_state_shares": {"O": 0.03, "Si": 0.0, "Hf": 0.0, "Sn": 0.0, "Ce": 0.97}, "threshold_shift_V": 0.726, "largest_force_left_eV_per_angstrom": 0.126, "dopants": {"Ce": {"effective_coordination_number": 5.44, "oxygen_bond_angstrom": 2.282, "share_of_its_oxygens_on_Si": 0.17, "share_of_its_oxygens_on_Hf": 1.0}, "Sn": {"effective_coordination_number": 4.71, "oxygen_bond_angstrom": 2.012, "share_of_its_oxygens_on_Si": 0.48, "share_of_its_oxygens_on_Hf": 0.6}}, "Si_O_Si_bridges": 40, "oxygens_on_one_Si": 16, "O_O_bonds": 0}, "structure_from_the_learned_potentials": {"cell_angstrom": [10.5, 10.5, 29.0], "elements": "O O Si Si O O O O O Si O O O Si Si Si O O Si O Si O O Si O Si O Si O O O O O O O Si Si O Si O Si Si Si O O O Si Si O Si O O O O Si O O Si O O O O O O Si O O O O O Si O Hf O O O O Hf Hf Hf O O O O O Hf O Hf O Hf O O O O Hf Hf O O Hf O O O Hf Hf Hf O O O O Hf O O Hf O O Hf Hf O O O O O O O O Hf O Hf O O O O Hf O O O Hf Hf O Hf O O Hf O O Sn O O Sn O O Sn O O O O Sn O Ce Ce O O O O Sn Sn O O", "tags": "010111000101001111101011001110110110000000100001010000011011101101010011221212221111212121112222121211121222112221121122122111121112122122211212111111111111111111111111", "positions_angstrom": [[4.548, 9.423, 6.083], [9.817, 3.464, 9.172], [1.286, 8.733, 8.692], [0.6, 2.525, 9.596], [7.275, 2.552, 12.619], [3.751, 0.382, 10.099], [8.358, 1.677, 8.253], [8.595, 7.397, 7.546], [8.01, 4.345, 7.358], [4.164, 6.753, 10.067], [7.079, 8.586, 5.593], [0.5, 1.694, 10.97], [4.397, 6.359, 8.47], [4.321, 5.8, 6.973], [7.991, 1.105, 12.815], [2.596, 8.258, 17.611], [9.117, 9.006, 9.625], [7.46, 5.815, 12.334], [8.647, 6.65, 11.552], [0.946, 1.65, 8.235], [9.377, 7.529, 8.947], [2.76, 8.645, 8.004], [5.973, 1.442, 9.496], [1.801, 3.72, 13.844], [8.089, 6.135, 5.367], [7.242, 4.876, 6.014], [8.177, 0.373, 11.358], [4.379, 1.756, 9.561], [2.708, 4.383, 15.025], [6.336, 0.711, 5.111], [3.629, 8.233, 10.52], [3.18, 5.606, 10.627], [6.229, 2.314, 7.15], [5.921, 7.974, 13.287], [2.356, 3.908, 12.367], [0.662, 1.818, 6.624], [0.393, 9.435, 6.017], [3.767, 2.085, 8.085], [6.037, 2.273, 5.553], [2.039, 2.406, 6.048], [8.977, 3.139, 7.822], [6.831, 1.205, 8.151], [2.919, 9.691, 10.799], [0.237, 0.528, 5.718], [6.647, 10.227, 7.53], [4.456, 2.57, 5.412], [3.451, 2.866, 6.668], [8.953, 9.455, 11.186], [1.895, 8.942, 5.576], [2.88, 4.043, 10.838], [9.952, 2.892, 6.539], [6.951, 3.549, 5.041], [3.434, 4.455, 6.95], [9.718, 8.455, 5.424], [8.378, 7.651, 5.959], [4.132, 3.022, 10.572], [1.763, 3.636, 9.774], [3.227, 8.516, 6.43], [1.002, 8.536, 18.04], [9.98, 6.285, 12.38], [0.376, 4.392, 14.315], [3.613, 6.975, 6.103], [1.546, 2.09, 14.089], [5.511, 6.617, 10.968], [6.135, 9.835, 6.033], [8.801, 6.397, 9.971], [0.512, 7.299, 8.869], [8.13, 8.172, 11.789], [0.296, 9.447, 7.63], [5.799, 5.492, 6.407], [5.944, 6.569, 12.532], [1.488, 9.561, 10.03], [1.498, 0.052, 22.429], [5.332, 8.806, 21.95], [1.346, 3.772, 20.281], [0.129, 0.056, 23.902], [9.223, 7.19, 19.968], [9.335, 1.802, 23.529], [1.497, 7.052, 22.428], [9.335, 8.8, 23.532], [5.321, 5.356, 13.445], [9.466, 0.034, 16.539], [2.841, 4.235, 17.532], [5.626, 6.07, 17.949], [5.378, 7.055, 23.908], [5.622, 5.255, 19.848], [8.189, 0.052, 23.957], [0.023, 8.642, 19.84], [2.609, 1.802, 22.145], [9.954, 5.345, 19.875], [9.047, 8.137, 14.668], [3.666, 8.968, 18.569], [0.13, 7.055, 23.902], [8.189, 3.552, 23.956], [4.082, 8.8, 23.533], [6.746, 7.052, 22.434], [1.238, 1.426, 16.889], [0.082, 5.308, 21.945], [7.977, 10.146, 17.982], [7.857, 1.802, 22.146], [2.357, 8.998, 16.142], [6.012, 0.028, 20.247], [5.849, 1.583, 16.365], [1.497, 3.552, 22.428], [0.004, 8.767, 16.076], [8.189, 7.051, 23.959], [5.378, 0.054, 23.906], [7.858, 5.303, 22.145], [4.685, 1.426, 17.978], [8.184, 3.394, 17.673], [7.86, 8.801, 22.146], [5.378, 3.554, 23.908], [4.081, 5.301, 23.534], [4.021, 6.649, 19.976], [6.664, 8.683, 18.491], [4.082, 1.801, 23.535], [2.591, 5.325, 19.368], [6.516, 7.04, 20.386], [0.083, 8.806, 21.945], [5.331, 5.307, 21.951], [0.388, 6.656, 15.748], [0.129, 3.553, 23.9], [2.937, 3.553, 23.956], [8.982, 8.293, 17.423], [8.054, 2.236, 15.946], [5.581, 1.929, 19.635], [10.272, 9.5, 12.08], [6.747, 0.051, 22.434], [0.661, 5.422, 18.343], [6.694, 3.554, 20.31], [8.303, 5.364, 18.31], [2.937, 0.052, 23.957], [1.169, 4.851, 16.492], [0.082, 1.807, 21.943], [2.611, 8.802, 22.142], [9.383, 3.28, 19.379], [9.334, 5.302, 23.53], [6.746, 3.552, 22.434], [5.331, 1.807, 21.95], [10.025, 1.703, 15.557], [9.426, 10.345, 19.401], [2.936, 7.052, 23.955], [5.168, 8.541, 19.849], [2.61, 5.302, 22.144], [7.317, 1.558, 18.38], [7.051, 8.854, 14.701], [7.165, 0.1, 13.753], [0.754, 10.334, 14.698], [0.788, 0.582, 12.639], [5.509, 3.236, 15.085], [8.154, 4.926, 14.942], [9.607, 6.101, 14.297], [2.818, 6.662, 17.411], [1.348, 0.02, 20.302], [9.489, 1.41, 13.501], [1.293, 6.879, 20.326], [6.798, 4.023, 13.802], [6.64, 7.234, 15.814], [4.606, 4.902, 16.388], [0.452, 1.744, 19.53], [4.128, 3.932, 19.75], [2.565, 10.179, 12.305], [4.304, 0.836, 15.294], [10.154, 3.467, 16.718], [2.478, 0.497, 15.662], [7.416, 7.02, 17.627], [6.742, 10.186, 16.284], [6.148, 3.595, 17.475]]}, "structure_after_r2SCAN": {"cell_angstrom": [10.5, 10.5, 29.0], "elements": "O O Si Si O O O O O Si O O O Si Si Si O O Si O Si O O Si O Si O Si O O O O O O O Si Si O Si O Si Si Si O O O Si Si O Si O O O O Si O O Si O O O O O O Si O O O O O Si O Hf O O O O Hf Hf Hf O O O O O Hf O Hf O Hf O O O O Hf Hf O O Hf O O O Hf Hf Hf O O O O Hf O O Hf O O Hf Hf O O O O O O O O Hf O Hf O O O O Hf O O O Hf Hf O Hf O O Hf O O Sn O O Sn O O Sn O O O O Sn O Ce Ce O O O O Sn Sn O O", "tags": "010111000101001111101011001110110110000000100001010000011011101101010011221212221111212121112222121211121222112221121122122111121112122122211212111111111111111111111111", "positions_angstrom": [[4.548, 9.423, 6.083], [9.811, 3.454, 9.179], [1.286, 8.733, 8.692], [0.576, 2.49, 9.596], [7.217, 2.262, 12.502], [3.724, 0.427, 10.145], [8.358, 1.677, 8.253], [8.595, 7.397, 7.546], [8.01, 4.345, 7.358], [4.141, 6.714, 10.056], [7.079, 8.586, 5.593], [0.442, 1.625, 10.948], [4.397, 6.359, 8.47], [4.321, 5.8, 6.973], [7.917, 0.835, 12.816], [2.696, 7.686, 17.22], [9.062, 8.881, 9.625], [7.425, 5.547, 12.214], [8.631, 6.405, 11.478], [0.946, 1.65, 8.235], [9.379, 7.439, 8.935], [2.76, 8.645, 8.004], [5.978, 1.409, 9.496], [1.864, 3.419, 13.719], [8.089, 6.135, 5.367], [7.242, 4.876, 6.014], [8.065, 0.089, 11.379], [4.396, 1.762, 9.547], [2.828, 3.793, 14.97], [6.336, 0.711, 5.111], [3.698, 8.225, 10.502], [3.093, 5.609, 10.606], [6.229, 2.314, 7.15], [5.892, 7.701, 13.274], [2.483, 3.72, 12.301], [0.662, 1.818, 6.624], [0.393, 9.435, 6.017], [3.767, 2.085, 8.085], [6.037, 2.273, 5.553], [2.039, 2.406, 6.048], [8.977, 3.139, 7.822], [6.831, 1.205, 8.151], [2.957, 9.664, 10.792], [0.237, 0.528, 5.718], [6.647, 10.227, 7.53], [4.456, 2.57, 5.412], [3.451, 2.866, 6.668], [8.902, 9.227, 11.192], [1.895, 8.942, 5.576], [2.908, 4.017, 10.775], [9.952, 2.892, 6.539], [6.951, 3.549, 5.041], [3.434, 4.455, 6.95], [9.718, 8.455, 5.424], [8.378, 7.651, 5.959], [4.218, 3.094, 10.474], [1.764, 3.57, 9.769], [3.227, 8.516, 6.43], [1.15, 7.857, 17.821], [9.96, 6.014, 12.287], [0.592, 4.318, 14.172], [3.613, 6.975, 6.103], [1.461, 1.833, 13.925], [5.467, 6.445, 10.95], [6.135, 9.835, 6.033], [8.808, 6.249, 9.892], [0.512, 7.299, 8.869], [8.123, 7.918, 11.791], [0.296, 9.447, 7.63], [5.799, 5.492, 6.407], [5.928, 6.31, 12.488], [1.516, 9.542, 10.034], [1.654, -0.783, 22.169], [5.489, 7.971, 21.69], [1.525, 2.825, 20.072], [0.286, -0.779, 23.642], [9.336, 6.478, 19.788], [9.491, 0.966, 23.269], [1.653, 6.217, 22.168], [9.491, 7.965, 23.272], [5.333, 5.075, 13.402], [9.596, -0.296, 16.728], [3.139, 3.902, 17.438], [5.721, 5.641, 17.738], [5.534, 6.22, 23.648], [5.788, 4.404, 19.467], [8.346, -0.784, 23.697], [0.129, 7.929, 19.6], [2.766, 0.967, 21.885], [10.067, 4.671, 19.685], [9.132, 7.895, 14.57], [3.804, 8.139, 18.277], [0.286, 6.22, 23.642], [8.346, 2.717, 23.696], [4.238, 7.966, 23.273], [6.902, 6.217, 22.174], [1.408, 1.034, 16.867], [0.239, 4.473, 21.685], [7.89, 9.572, 18.149], [8.014, 0.967, 21.886], [2.383, 8.695, 15.952], [6.386, -0.696, 19.908], [5.962, 1.068, 16.164], [1.654, 2.717, 22.168], [0.03, 8.478, 16.03], [8.345, 6.216, 23.699], [5.534, -0.781, 23.646], [8.015, 4.468, 21.885], [4.779, 0.812, 17.744], [8.258, 2.842, 17.542], [8.017, 7.966, 21.886], [5.534, 2.719, 23.648], [4.238, 4.466, 23.274], [4.131, 5.774, 19.71], [6.709, 7.95, 18.324], [4.239, 0.966, 23.275], [2.709, 4.375, 19.379], [6.643, 6.157, 20.124], [0.239, 7.971, 21.685], [5.488, 4.472, 21.691], [0.28, 6.304, 15.775], [0.286, 2.718, 23.64], [3.093, 2.718, 23.696], [9.071, 7.855, 17.403], [8.079, 1.774, 15.809], [5.659, 1.235, 19.446], [10.252, 9.296, 12.034], [6.903, -0.784, 22.174], [0.884, 4.687, 18.227], [6.892, 2.786, 20.07], [8.442, 4.788, 18.119], [3.094, -0.783, 23.697], [1.341, 4.557, 16.321], [0.239, 0.972, 21.683], [2.767, 7.967, 21.882], [9.552, 2.612, 19.128], [9.49, 4.467, 23.27], [6.902, 2.717, 22.174], [5.487, 0.972, 21.69], [10.067, 1.288, 15.49], [9.481, 9.636, 19.42], [3.093, 6.217, 23.695], [5.228, 7.575, 19.599], [2.766, 4.467, 21.884], [7.361, 1.026, 18.164], [7.126, 8.496, 14.633], [7.102, -0.133, 13.823], [0.739, 10.08, 14.651], [0.734, 0.41, 12.531], [5.681, 2.89, 15.012], [8.287, 4.515, 14.747], [9.66, 5.82, 14.208], [2.879, 6.218, 16.555], [1.488, -0.804, 20.025], [9.431, 1.128, 13.448], [1.408, 6.076, 20.114], [6.845, 3.751, 13.661], [6.868, 6.728, 15.596], [4.71, 4.606, 16.122], [0.536, 0.928, 19.258], [4.298, 3.022, 19.672], [2.549, 10.065, 12.308], [4.374, 0.458, 15.045], [10.251, 3.069, 16.424], [2.562, 0.165, 15.535], [7.608, 6.444, 17.408], [6.827, 9.656, 16.274], [6.208, 3.201, 17.505]]}, "run_times": ["melt and quench of 2 cells with the learned potential PET-MAD, 64 runs (168 atoms): 2,030 to 7,468 s each on 4 vCPUs (AMD EPYC, Intel Xeon).", "r²SCAN relaxation, 128 runs (168 atoms): 374 to 7,427 s each on 16 vCPUs (AMD EPYC, Intel Xeon).", "HSE06 single point, 3 runs (168 atoms): 549 to 1,929 s each on 16 vCPUs (AMD EPYC, Intel Xeon)."]}